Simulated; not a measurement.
{"formula": "BaMg2AgAu", "space_group": "I4mm", "property": "electric field gradients and quadrupole couplings", "method": {"name": "r²SCAN", "program": "dft", "known_error": "These runs use's own PAW data, which differ from the ground state's."}, "notes": ["The gradients are for atoms at rest. Vzz is the tensor's principal value of largest size. A coupling is the size of eQVzz/h, for the isotope's tabulated quadrupole moment Q (Stone, IAEA, INDC(NDS)-0833, 2021).", "Spin–orbit coupling is left out, which can move the gradients at and beside Au. In our tests it moved some heavy elements' by next to nothing, and Bi's in Bi₂Se₃ by over half."], "caution": "Some of these results are doubtful; see the notes after them.", "values": {"sites": {"Ba": {"Vzz_1e21_V_per_m2": 1.55, "asymmetry": 0.0, "isotope": "137Ba", "quadrupole_coupling_size_MHz": 8.85, "highest_NQR_line_MHz": 4.42}, "Mg": {"Vzz_1e21_V_per_m2": 0.34, "asymmetry": 0.62, "isotope": "25Mg", "quadrupole_coupling_size_MHz": 1.65, "highest_NQR_line_MHz": 0.465}, "Ag": {"Vzz_1e21_V_per_m2": -6.38, "asymmetry": 0.0}, "Au": {"Vzz_1e21_V_per_m2": -12.1, "asymmetry": 0.0, "Vzz_axis": "along c (towards a neighbouring Ag)", "isotope": "197Au", "quadrupole_coupling_size_MHz": 160, "highest_NQR_line_MHz": 79.8}}}, "structure": {"cell": {"a": 4.506, "c": 12.744}, "sites": [["Ba", "2a", 0, 0, 0], ["Mg", "4b", 0, 0.5, 0.2445], ["Ag", "2a", 0, 0, 0.3829], ["Au", "2a", 0, 0, 0.6168]], "relaxed_in": "r²SCAN", "starting_structure": "a calculated one from the Open Quantum Materials Database"}, "ground_state": {"method": "r²SCAN", "program": "dft", "energy_above_hull_meV_per_atom": 20, "magnetic_order": "none"}, "notes_on_the_results": {"notes": ["By Löwdin's projections in the DFT code, Au's d orbitals hold 9.79 electrons, and dxy + dx²−y² − (dxz + dyz)/2 − dz² is 0.00, with z along the axis of Vzz. These counts move charge from anions to cations, so they compare only between sites with like neighbours, and to about 0.03 electron. A positive imbalance makes Vzz more positive, but uneven p orbitals, which aren't counted, often outweigh it.", "The gradient at Au is less sure than the known error says. Those of linear gold(I) were 11 to 38% too small, and those of square-planar gold(III) up to 1.9 mm/s off, most of all where the measured one is near zero.", "At Ba, Mg and Ag, a coarser mesh of k-points may change the gradient by up to a quarter, or by 0.04 × 10²¹ V/m² where it is small."]}, "run_times": {"this_property": ["r²SCAN single point with electric field gradients (5 atoms, 3,087 k-points): 40 s on 4 vCPUs (Intel Xeon).", "r²SCAN single point with electric field gradients on a coarser k-mesh as a check (5 atoms, 1,600 k-points): 26 s on 4 vCPUs (Intel Xeon).", "r²SCAN single point (5 atoms, 800 k-points): 19 s on 4 vCPUs (AMD EPYC).", "Together these used 5.7 vCPU-minutes."]}}